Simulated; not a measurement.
{"formula": "AsS2", "space_group": "P-1", "property": "Seebeck coefficient against doping and temperature", "of": {"carriers": "holes"}, "method": {"name": "Boltzmann equation at a constant relaxation time, on r²SCAN's bands with spin–orbit coupling and without rVV10", "program": "The DFT code and BoltzTraP2 26.3.1", "known_error": "In our only tests with gaps over 1 eV in r²SCAN, on three oxides and TiCoSb, whose gaps reach 2.2 eV, it fell short of all 14 measured coefficients, typically by a third."}, "notes": ["BoltzTraP2 interpolated the bands from 694 k-points that symmetry leaves distinct, and misses further points near the edges by about 1 meV.", "Each mass is that of one parabolic band with as many holes and the same conductivity or Seebeck coefficient.", "While one sign of carrier conducts, the coefficient depends on how the relaxation time changes with energy, and not on its length. The second set of values has scattering in proportion to the density of states, which in doped crystals missed measurements by more, nearly always falling short, and sometimes had the wrong sign.", "The highest power factor is sought among the dopings of 10¹⁷ to 10²¹ per cm³ that give the coefficient the carriers' own sign, and leave the Fermi level within 0.5 eV of the gap.", "Doping only moves the Fermi level in the static crystal's bands, which is crude at 10²¹ per cm³. Phonon drag and polarons are left out, and whether the crystal can be so doped or so heated isn't calculated.", "The remaining notes are on the crystal's structure and ground state.", "The gap in r²SCAN+rVV10 is typically 20 to 30% too narrow, by our tests."], "caution": "Some of these results are doubtful; see the notes after them.", "values": {"net_doping_per_cm3": [1e+18, 1e+19, 1e+20, 1e+21], "seebeck_coefficient_microvolt_per_K": {"300 K": [633, 435, 244, 86], "600 K": [719, 521, 324, 137], "900 K": [761, 562, 365, 171]}, "seebeck_coefficient_with_scattering_by_density_of_states_microvolt_per_K": {"300 K": [552, 356, 177, 49], "600 K": [660, 462, 268, 97], "900 K": [712, 514, 318, 132]}, "seebeck_coefficient_by_axis_microvolt_per_K": {"best conducting": {"300 K": [635, 437, 246, 89], "600 K": [721, 523, 326, 138], "900 K": [759, 560, 362, 167]}, "second": {"300 K": [630, 432, 240, 74], "600 K": [711, 513, 316, 132], "900 K": [762, 564, 366, 178]}, "third": {"300 K": [597, 400, 216, 99], "600 K": [734, 536, 343, 182], "900 K": [811, 615, 418, 236]}}, "conductivity_over_relaxation_time_1e18_per_ohm_m_s": {"300 K": [0.038, 0.38, 3.7, 32], "600 K": [0.032, 0.32, 3.2, 28], "900 K": [0.027, 0.27, 2.6, 24]}, "conductivity_over_relaxation_time_by_axis_1e18_per_ohm_m_s": {"best conducting": {"300 K": [0.083, 0.83, 8.2, 73], "600 K": [0.071, 0.71, 7.0, 63], "900 K": [0.06, 0.6, 5.9, 53]}, "second": {"300 K": [0.029, 0.29, 2.8, 23], "600 K": [0.023, 0.23, 2.3, 19], "900 K": [0.019, 0.19, 1.9, 16]}, "third": {"300 K": [0.0025, 0.025, 0.22, 1.6], "600 K": [0.0019, 0.019, 0.18, 1.7], "900 K": [0.0018, 0.018, 0.18, 1.8]}}, "undoped_seebeck_coefficient_microvolt_per_K": {"900 K": 19}, "undoped_seebeck_coefficient_with_scattering_by_density_of_states_microvolt_per_K": {"900 K": -143}, "undoped_seebeck_coefficient_by_axis_microvolt_per_K": {"best conducting": {"900 K": 365}, "second": {"900 K": -306}, "third": {"900 K": -847}}, "undoped_conductivity_over_relaxation_time_1e18_per_ohm_m_s": {"900 K": 0.00055}, "undoped_conductivity_over_relaxation_time_by_axis_1e18_per_ohm_m_s": {"best conducting": {"900 K": 0.00093}, "second": {"900 K": 0.00058}, "third": {"900 K": 0.00015}}, "undoped_carriers_of_each_sign_per_cm3": {"900 K": 1e+16}, "fermi_level_below_the_valence_band_top_eV": {"300 K": [-0.12, -0.06, 0.01, 0.11], "600 K": [-0.3, -0.19, -0.06, 0.09], "900 K": [-0.51, -0.33, -0.15, 0.05]}, "conductivity_mass_in_electron_masses": {"300 K": [0.74, 0.74, 0.75, 0.87], "600 K": [0.88, 0.88, 0.89, 1.0], "900 K": [1.1, 1.1, 1.1, 1.2]}, "seebeck_mass_in_electron_masses": {"300 K": [2.9, 2.9, 3.0, 3.0], "600 K": [2.9, 2.9, 2.9, 2.7], "900 K": [2.6, 2.6, 2.6, 2.5]}, "highest_power_factor_over_relaxation_time_1e10_W_per_m_K2_s": {"300 K": 28, "600 K": 55, "900 K": 70}, "doping_at_that_power_factor_per_cm3": {"300 K": 4e+20, "600 K": 6e+20, "900 K": 9e+20}, "seebeck_coefficient_at_that_power_factor_microvolt_per_K": {"300 K": 145, "600 K": 173, "900 K": 181}, "gap_of_these_bands_eV": 1.7}, "structure": {"cell": {"a": 3.878, "b": 5.65, "c": 7.351, "alpha": 68.69, "beta": 75.16, "gamma": 83.05}, "sites": [["As", "2i", 0.2328, 0.427, 0.2235], ["S", "2i", 0.2674, 0.7641, 0.9393], ["S", "2i", 0.4727, 0.3548, 0.6394]], "relaxed_in": "r²SCAN+rVV10", "starting_structure": "a calculated one from the Alexandria database"}, "ground_state": {"method": "r²SCAN+rVV10", "program": "dft", "energy_above_hull_meV_per_atom": 78, "magnetic_order": "none"}, "notes_on_the_results": {"notes": ["The bands have a gap of 1.70 eV, against a gap of 1.72 eV without spin–orbit coupling.", "Within 0.3 eV of their top, the valence bands have maxima at a point near k = (−0.18, 0.32, 0.38) (2 valleys), at the zone-boundary point k = (0, 0.5, 0) (one valley, 0.08 eV lower) and at a point near k = (0.27, 0.36, 0.68) (2 valleys, 0.25 eV lower). Here k is in the reciprocal axes of the conventional cell. Valleys with a barrier of under 15 meV between them count as one.", "The undoped values hang on the gap, and the coefficient above all on the assumption that electrons and holes have the same relaxation time. At 900 K the two sets disagree even in its sign, so the bands alone don't settle it. At 900 K they hold only for a perfect crystal, since a real one's defects can outnumber so few carriers. At 900 K the coefficient can be tens of μV/K off, since the sums count no state over 18 kT from the Fermi level. At 300 and 600 K the gap is too wide for the sums to give them.", "The values without an axis are for grains of all orientations side by side. In so low a symmetry the axes are the conductivity's principal ones, which are found anew at each doping and temperature. It can conduct under 5% as well along the third as it does at best, so the coefficient there is of little use.", "The remaining notes are on the crystal's structure and ground state.", "Another structure of this formula, one from OQMD in space group C2, whose strongest bonds, judged by their lengths, form layers, lies 62 meV per atom below the crystal.", "Another structure of this formula, one from the Materials Project in space group P2_1, lies 59 meV per atom below the crystal."]}, "run_times": {"this_property": ["r²SCAN single point, 2 runs (6 atoms): 9 s (72 k-points) and 17 s (300 k-points) on 4 vCPUs (AMD EPYC).", "r²SCAN single point with band energies (6 atoms, 72 k-points, bands at 261 k-points): 6 s on 16 vCPUs (AMD EPYC).", "r²SCAN single point with band energies, 3 runs (6 atoms, 72 k-points): from 7 s (bands at 15 k-points) to 14 s (bands at 134 k-points) on 4 vCPUs (AMD EPYC), summing to 30 s.", "r²SCAN+SOC single point with band energies, 3 runs (6 atoms, 72 k-points): from 12 s (bands at 151 k-points) to 17 s (bands at 310 k-points) on 16 vCPUs (AMD EPYC), summing to 45 s.", "BoltzTraP2, band interpolation and Boltzmann transport (6 atoms, 7 bands, 694 irreducible k-points): 11 s on 4 vCPUs (AMD EPYC).", "BoltzTraP2, band interpolation and search for valleys (6 atoms, 7 bands, 694 irreducible k-points): 8 s on 4 vCPUs (AMD EPYC).", "Together these used 19 vCPU-minutes."]}}